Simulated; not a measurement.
{"formula": "Fr2AgSbBr6", "space_group": "Fm-3m", "property": "refractive index and optical absorption", "method": {"name": "r²SCAN+rVV10 by independent particles, moved to HSE06's gap, without excitons, local fields, phonons or spin–orbit coupling", "program": "dft", "known_error": "In our tests on 54 crystals with direct gaps over 1.2 eV, it missed the refractive index measured below the gap by 3% on average, while Abbe numbers were about a quarter too high, and absorption near the edge was often only half the measured."}, "notes": ["The onsets share the error of HSE06's gap. In our tests on 80 compounds of Cu or Ag, HSE06 missed the measured gap by 0.35 eV on average, and was usually too narrow.", "Coordinates of k are in the reciprocal axes of the conventional cell.", "The remaining notes are on the crystal's structure and ground state.", "Nearly all the compounds of Fr from which the hull is built are copies of like elements' compounds, so a missing competing phase is likelier than usual.", "r²SCAN+rVV10 puts Cu's and Ag's filled d levels too high, so such a compound's gap is typically 1 to 2 eV too narrow, and can close."], "caution": "Some of these results are doubtful; see the notes after them.", "structure": {"cell": {"a": 11.17}, "sites": [["Fr", "8c", 0.25, 0.25, 0.25], ["Ag", "4a", 0, 0, 0], ["Sb", "4b", 0.5, 0.5, 0.5], ["Br", "24e", 0.2498, 0, 0]], "relaxed_in": "r²SCAN+rVV10", "starting_structure": "a guess, made by putting other elements into another crystal's structure, with its cell estimated from like compounds, by learned potentials and a fit to DFT's volumes"}, "values": {"refractive_index_at_long_wavelengths": 2.28, "electronic_permittivity": 5.22, "refractive_index_at_589_nm": 2.6, "abbe_number": null, "onset_of_direct_absorption_at_1_per_μm_eV": 2.67, "onset_above_band_gap_eV": 1.16, "onset_of_direct_absorption_at_10_per_μm_eV": 2.67, "direct_absorption_at_589_nm_per_μm": 0, "efficiency_of_an_ideal_solar_cell_0.5_μm_thick_by_direct_absorption_percent": 4.6}, "ground_state": {"method": "r²SCAN+rVV10", "program": "dft", "energy_above_hull_meV_per_atom": 0, "magnetic_order": "none"}, "notes_on_the_results": {"notes": ["Every transition is moved up by 0.48 eV, which makes the least direct gap 2.67 eV, as in HSE06. The band gap in HSE06 is 1.51 eV, and without phonons nothing is absorbed between the two.", "The transition across r²SCAN+rVV10's least direct gap, at a point near k = (0.75, 0.5, 0.25), is allowed: its Kane energy 2|p|²/m is 2.53 eV, as a mean over polarisations.", "Up to 10 eV, the mean ε₂, smoothed by 0.1 eV, has peaks of 6.8 at 2.8 eV, 7.5 at 3.8 eV and 4.8 at 8.6 eV.", "The index rises by 0.6143 from 656 to 486 nm, for an Abbe number of 2.6, which doesn't count, since the crystal absorbs at or near those wavelengths.", "Sunlight (AM1.5G) offers 28.8 mA/cm² above the band gap of 1.51 eV, of which a film 500 nm thick on a mirror, with no reflection at its front, absorbs 4.3 by direct transitions. With only the radiative loss of a perfect absorber with that gap, a film's efficiency would be 4.6%. With so indirect a gap a real film also absorbs with a phonon's help, as silicon does, and could be far more efficient.", "Spin–orbit coupling, which is left out, narrows the least direct gap by 0.06 eV, and may move the onsets by as much."]}, "run_times": {"this_property": ["HSE06 single point with band energies (10 atoms, 4×4×4 k-mesh, bands at 1 k-point): 28 s on 32 vCPUs (AMD EPYC).", "r²SCAN+rVV10 single point with independent-particle optics, 2 runs (10 atoms, 4×4×4 k-mesh): 20 s (1 k-point for the optics, 21 empty bands) and 91 s (60 empty bands, k·p interpolation between the k-points) on 4 vCPUs (AMD EPYC).", "Together these used 22 vCPU-minutes."]}}